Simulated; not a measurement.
{"formula": "V2W2Mo5", "space_group": "P-1", "property": "optical response and colour of a metal", "method": {"name": "r²SCAN", "program": "dft", "known_error": "In our tests on 21 metals, its reflectance near 633 nm missed the measured one by 4 percentage points in the median, but by 19 to 28 in copper, TiN and AuAl₂, and in an earlier test by 38 in VN."}, "notes": ["The spectrum is that of independent particles, without local fields or spin–orbit coupling. The free electrons' damping isn't calculated, but taken as 0.1 eV. The transitions between bands are smeared by 0.1 eV, and their lifetimes, which would smooth peaks and dips, are left out.", "A reflectance is a flat surface's at normal incidence, and the colour is that of its mirror reflection in daylight. They and ε are means over polarisations. The film is free-standing and has that mean ε, and the sunlight is AM1.5G. The sphere is far smaller than the wavelength, and a value for a range is a mean over photon energy.", "The lowest plasmon is taken as the first energy at which ε₁ rises through zero with an ε₂ under 2, or under 5 if that zero is sharp. The strongest peak of energy loss can lie far higher. Over 8 eV ε₁ often grazes zero, so the plasmon can be many eV wide, and another zero could have counted. Its energy hasn't been tested against measurement."], "values": {"unscreened_plasma_energy_of_free_electrons_eV": 6.82, "least_unscreened_plasma_energy_over_polarisations_eV": 6.52, "polarisation_of_plasmon_and_onset": "none, as they are those of the mean ε", "lowest_plasmon_eV": 10.97, "interband_onset_eV": null, "reflectance_percent": {"450 nm": 57, "550 nm": 57, "633 nm": 60, "650 nm": 60}, "permittivity_at_633_nm": {"ε1": -1.8, "ε2": 27}, "interband_ε2": {"0.5 eV": 48, "0.75 eV": 36, "1 eV": 40, "1.25 eV": 38, "1.5 eV": 35, "2 eV": 26, "3 eV": 23, "5 eV": 19}, "plasmonic_quality_−ε1/ε2_at_633_nm": 0.07, "colour_CIELAB": {"L*": 80, "a*": 1, "b*": 1, "C*": 1}, "sunlight_absorbed_by_an_opaque_piece_percent": 35, "daylight_through_a_10_nm_film_percent": 16, "width_of_hyperbolic_range_eV": 0.0, "absorption_of_a_small_sphere_in_water_um2_per_um3": {"400 to 700 nm": 10, "700 to 1350 nm": 3.8}, "mean_interband_ε2_from_800_to_2500_nm": 38}, "structure": {"cell": {"a": 2.716, "b": 6.764, "c": 7.637, "alpha": 100.83, "beta": 90.18, "gamma": 97.67}, "sites": [["V", "2i", 0.3274, 0.9997, 0.6645], ["W", "2i", 0.2239, 0.6691, 0.1132], ["Mo", "1a", 0, 0, 0], ["Mo", "2i", 0.1098, 0.3265, 0.5541], ["Mo", "2i", 0.4439, 0.3308, 0.2241]], "relaxed_in": "r²SCAN", "starting_structure": "a calculated one from the Alexandria database"}, "ground_state": {"method": "r²SCAN", "program": "dft", "energy_above_hull_meV_per_atom": 30, "magnetic_order": "none"}, "notes_on_the_results": {"notes": ["The free electrons' plasma energy is 6.82 eV (7.2 at 3° from a, 6.7 nearly perpendicular to the ab plane and 6.5 at 12° from b). The mean ε₁ first rises through zero at 2.08 eV, but with an ε₂ of 26 that is too damped to count as a plasmon. The lowest zero that is sharp, or has little loss, is the plasmon at 10.97 eV.", "The mean ε₂ of the transitions between bands is already over 1 at 0.3 eV, the lowest energy that is looked at, so no onset is given. A clear window, in which it stays under 1 just above the plasmon, is looked for only where the plasmon lies under 5 eV.", "At 633 nm, depending on the polarisation, the reflectance runs from 58 to 61%, a contrast of 2 points by the unrounded values.", "The absorption of a small sphere of it in water has no strong, clear peak between 0.5 and 5 eV, but rises to 24 μm² per μm³ by 5 eV. The sphere's plasmon needs ε₁ near −3.5 and a small ε₂.", "From 2.01 eV to 2.24 eV, ε₁ is negative for one polarisation and positive for another, and that is the widest of several such stretches. But to count as hyperbolic it has to be larger in size than ε₂ in both, and no such range is 0.05 eV wide. Within that stretch it comes nearest at 2.08 eV, where ε is −1.0 + 27i at 28° from c and 0.89 + 26i at 26° from a."]}, "run_times": {"this_property": ["r²SCAN single point with independent-particle optics (9 atoms, 468 k-points, 234-point k-mesh for the optics, 151 bands, k·p interpolation between the k-points): 94 s on 16 vCPUs (AMD EPYC)."]}}